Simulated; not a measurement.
{"formula": "CsCrP2O7", "space_group": "P2_1/c", "property": "Bader charges", "method": {"name": "r²SCAN+U (U = 1 eV on Cr), with Bader's analysis of the density", "program": "our DFT code", "known_error": "In our tests on over 100 crystals, our DFT code's and VASP's mean charges of an element differed by 0.01 e in the median, and by about 0.3 e at most, in perchlorates, where our DFT code's match a calculation with all the electrons."}, "notes": ["Sites are numbered by element in the order of the structure's list, and are given only where an element's atoms differ by 0.05 e or more.", "A Bader charge is not an oxidation state: in a salt it's usually smaller, and in an alloy it also counts how the atoms share the space.", "Our own script averages the atoms' charges, and gives any maximum of the density on a bond between two like atoms of a non-metal or metalloid to those atoms.", "The remaining notes are on the crystal's structure and ground state.", "In our tests on oxides, the gap in r²SCAN with a U missed measured ones by 0.5 eV on average, and was about as often too wide as too narrow.", "r²SCAN+U can choose the wrong magnetic order, or give one to a crystal that really has none."], "structure": {"cell": {"a": 7.689, "b": 9.898, "c": 8.348, "beta": 104.98}, "sites": [["Cs", "4e", 0.197, 0.2049, 0.04], ["Cr", "4e", 0.2407, 0.6016, 0.2592], ["P", "4e", 0.1292, 0.5947, 0.8335], ["P", "4e", 0.4232, 0.6264, 0.6827], ["O", "4e", 0.0173, 0.0031, 0.7673], ["O", "4e", 0.0935, 0.738, 0.7652], ["O", "4e", 0.1548, 0.5846, 0.0172], ["O", "4e", 0.3151, 0.5459, 0.7964], ["O", "4e", 0.318, 0.6022, 0.5059], ["O", "4e", 0.3889, 0.0668, 0.7698], ["O", "4e", 0.434, 0.7255, 0.2361]], "relaxed_in": "r²SCAN+U (U = 1 eV on Cr)", "starting_structure": "a calculated one from the Materials Project"}, "values": {"mean_charges_e": {"Cs": 0.9, "Cr": 2.03, "P": 3.88, "O": -1.53}, "charges_of_unlike_sites_e": {"O1": -1.52, "O2": -1.51, "O3": -1.52, "O4": -1.6, "O5": -1.53, "O6": -1.52, "O7": -1.5}, "mean_basin_volumes_Å3": {"Cs": 33.0, "Cr": 7.7, "P": 2.8, "O": 15.1}}, "ground_state": {"method": "r²SCAN+U", "program": "our DFT code", "energy_above_hull_meV_per_atom": 0, "magnetic_order": "antiferromagnetic"}, "run_times": {"this_property": ["Our DFT code, r²SCAN+U single point with Bader charges (44 atoms, 72 k-points, spin-polarised): 2.9 min on 16 vCPUs (AMD EPYC)."]}}